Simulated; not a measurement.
{"formula": "CaMg14MnO16", "space_group": "P4/mmm", "property": "electric field gradients and quadrupole couplings", "method": {"name": "r²SCAN+U (U = 1.7 eV on Mn)", "program": "dft", "known_error": "In our tests on 74 crystals, none a known magnet or with a U, 83 quadrupole couplings lay typically 10% from the measured ones, but small ones can be far off, and in four salts with nearly degenerate d orbitals Fe's Mössbauer splittings were mostly 1.6 to 3 times too large."}, "notes": ["The gradients are for atoms at rest. Vzz is the tensor's principal value of largest size. A coupling is the size of eQVzz/h, for the isotope's tabulated quadrupole moment Q (Stone, IAEA, INDC(NDS)-0833, 2021). A site's number counts its element's sites in the structure's order.", "The gradients are those of the magnetic state, whose order, uneven filling of the orbitals or slight distortion can give a site a gradient or an asymmetry that the structure's symmetry forbids. Where it makes a site's atoms differ, the largest is given. An NQR line leaves out the hyperfine field of that order, which would split it.", "The remaining notes are on the crystal's structure and ground state.", "In our tests on oxides of divalent Mn or Ni, the gap in r²SCAN with a U was mostly too narrow, by up to 1.8 eV.", "r²SCAN+U can choose the wrong magnetic order, or give one to a crystal that really has none."], "caution": "Some of these results are doubtful; see the notes after them.", "structure": {"cell": {"a": 8.527, "c": 4.287}, "sites": [["Ca", "1a", 0, 0, 0], ["Mg", "2f", 0, 0.5, 0], ["Mg", "4j", 0.2523, 0.2523, 0], ["Mg", "4m", 0.2558, 0, 0.5], ["Mg", "4o", 0.2485, 0.5, 0.5], ["Mn", "1c", 0.5, 0.5, 0], ["O", "1b", 0, 0, 0.5], ["O", "1d", 0.5, 0.5, 0.5], ["O", "2e", 0, 0.5, 0.5], ["O", "4k", 0.2504, 0.2504, 0.5], ["O", "4l", 0.2629, 0, 0], ["O", "4n", 0.245, 0.5, 0]], "relaxed_in": "r²SCAN+U (U = 1.7 eV on Mn)", "starting_structure": "a calculated one from the Materials Project"}, "values": {"sites": {"Ca": {"Vzz_1e21_V_per_m2": -3.76, "asymmetry": 0.0, "isotope": "43Ca", "quadrupole_coupling_size_MHz": 3.71, "highest_NQR_line_MHz": 0.795}, "Mg1": {"Vzz_1e21_V_per_m2": -1.47, "asymmetry": 0.57, "isotope": "25Mg", "quadrupole_coupling_size_MHz": 7.07, "highest_NQR_line_MHz": 2.01}, "Mg2": {"Vzz_1e21_V_per_m2": -0.36, "asymmetry": 0.19, "isotope": "25Mg", "quadrupole_coupling_size_MHz": 1.74, "highest_NQR_line_MHz": 0.52}, "Mg3": {"Vzz_1e21_V_per_m2": -0.146, "asymmetry": 0.5, "isotope": "25Mg", "quadrupole_coupling_size_MHz": 0.705, "highest_NQR_line_MHz": 0.202}, "Mg4": {"Vzz_1e21_V_per_m2": 0.155, "asymmetry": 0.46, "isotope": "25Mg", "quadrupole_coupling_size_MHz": 0.747, "highest_NQR_line_MHz": 0.216}, "Mn": {"Vzz_1e21_V_per_m2": -0.77, "asymmetry": 0.0, "Vzz_axis": "along c (towards a neighbouring O)", "isotope": "55Mn", "quadrupole_coupling_size_MHz": 6.17, "highest_NQR_line_MHz": 1.85}, "O1": {"Vzz_1e21_V_per_m2": -6.05, "asymmetry": 0.0, "isotope": "17O", "quadrupole_coupling_size_MHz": 3.74, "highest_NQR_line_MHz": 1.12}, "O2": {"Vzz_1e21_V_per_m2": 0.89, "asymmetry": 0.0, "isotope": "17O", "quadrupole_coupling_size_MHz": 0.552, "highest_NQR_line_MHz": 0.166}, "O3": {"Vzz_1e21_V_per_m2": 0.59, "asymmetry": 0.81, "isotope": "17O", "quadrupole_coupling_size_MHz": 0.365, "highest_NQR_line_MHz": 0.1}, "O4": {"Vzz_1e21_V_per_m2": -0.127, "asymmetry": 0.15, "isotope": "17O", "quadrupole_coupling_size_MHz": 0.078, "highest_NQR_line_MHz": 0.023}, "O5": {"Vzz_1e21_V_per_m2": -2.81, "asymmetry": 0.06, "isotope": "17O", "quadrupole_coupling_size_MHz": 1.74, "highest_NQR_line_MHz": 0.521}, "O6": {"Vzz_1e21_V_per_m2": -0.22, "asymmetry": 0.83, "isotope": "17O", "quadrupole_coupling_size_MHz": 0.139, "highest_NQR_line_MHz": 0.038}}}, "ground_state": {"method": "r²SCAN+U", "program": "dft", "energy_above_hull_meV_per_atom": 43, "magnetic_order": "antiferromagnetic"}, "notes_on_the_results": {"notes": ["By Löwdin's projections, Mn's d orbitals hold 5.31 electrons, and dxy + dx²−y² − (dxz + dyz)/2 − dz² is −0.01, with z along the axis of Vzz. These counts move charge from anions to cations, so they compare only between sites with like neighbours, and to about 0.03 electron. A positive imbalance makes Vzz more positive, but uneven p orbitals, which aren't counted, often outweigh it.", "Where the asymmetry is near 1, Vzz's sign and axis say little."]}, "run_times": {"this_property": ["r²SCAN+U single point with electric field gradients (64 atoms, 54 k-points, spin-polarised): 27 s on 16 vCPUs (AMD EPYC).", "r²SCAN+U single point (64 atoms, 54 k-points, spin-polarised): 36 s on 16 vCPUs (AMD EPYC).", "Together these used 17 vCPU-minutes."]}}